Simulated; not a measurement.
{"formula": "Zr6CuTe2", "space_group": "P-62m", "property": "electron–phonon coupling and superconductivity", "method": {"name": "An attempt at harmonic phonons and their coupling to the electrons by linear response in PBEsol, with spin–orbit coupling, and then at the isotropic Eliashberg equations, with an assumed μ* of 0.13, the conventional value (arXiv:cond-mat/9604124), which we take at the phonons' root mean square energy", "program": "dft"}, "notes": ["The second relaxation has no spin–orbit coupling.", "It's in PBEsol since we don't run r²SCAN's linear response with spin–orbit coupling."], "caution": "Some of these results are doubtful; see the notes after them.", "values": {"electron_phonon_coupling_lambda": null, "superconducting_temperature_K": null}, "structure": {"cell": {"a": 7.654, "c": 3.818}, "sites": [["Zr", "3f", 0.4078, 0, 0], ["Zr", "3g", 0.7604, 0, 0.5], ["Cu", "1a", 0, 0, 0], ["Te", "2d", "1/3", "2/3", 0.5]], "relaxed_in": "r²SCAN", "starting_structure": "a calculated one from the Alexandria database"}, "ground_state": {"method": "r²SCAN", "program": "dft", "energy_above_hull_meV_per_atom": 0, "magnetic_order": "none"}, "notes_on_the_results": {"notes": ["No value is given. Its Fermi surface has features that are too fine for the mesh. There were 2 runs, in which the phonons' mesh, the k-points and the Fermi surface's mesh stood for supercells of the following widths. At 11, 34 and 90 Å, the Fermi surface wasn't well resolved, and λ was 0.31. At 11, 34 and 135 Å, the same happened. No larger mesh was tried, by our limits on a calculation's memory and time.", "The run's numbers follow all the same. They may be far off.", "The DFT code relaxed the crystal again in PBEsol, where its volume is 3.3% smaller. Linear response gave its harmonic phonons and their coupling to the electrons, with spin–orbit coupling, on a mesh that stands for a supercell 11 Å wide. The electrons' smearing of 0.4 eV, with which the phonons were calculated, can hide a weak charge-density wave. For the sums over the Fermi surface, the phonons and their coupling were interpolated onto a much denser mesh.", "Coupling: λ = 0.31, with 0.59 states per eV per atom at PBEsol's Fermi level. The phonons that couple have a logarithmic mean of 17.0 meV and a root mean square of 19.3 meV, so λ⟨ω²⟩ = 114 meV². That product goes inversely as the mass of the atoms that move, so it weighs light atoms most, and compares the strength of scattering only between crystals of like masses. The highest phonon is 33.1 meV.", "Phonons under 18.7 meV give half of λ. By wavevector, the 16% of the zone that couples most strongly gives half. The three lowest of the 27 branches give 11%. By the atoms that move, Zr gives 0.21, Cu gives 0.04 and Te gives 0.06.", "Transition: the isotropic Eliashberg equations give none down to 0.1 K with an assumed repulsion of μ* = 0.13, and 0.10 K with 0.10.", "The coupling makes the electrons 1 + λ = 1.31 times as heavy, and with that their heat capacity over the temperature is γ = 16.36 mJ/(mol K²) per formula unit. The bands alone give a plasma energy of E = 2.2 eV and a Fermi speed of v = 0.25 × 10⁶ m/s, in the mean over directions. With no isotropic transition, no gap, penetration depth or coherence length is given.", "With an eighth of the points on the mesh for the Fermi surface, λ comes out within 1%. The density of states on the mesh for the Fermi surface is 13% above the converged one, so λ is probably about as much too high. The figure that is given for the states at the Fermi level is the converged one, and not the mesh's. These numbers are from the run at 11, 34 and 135 Å. At q = (0, 0, 0.5) and q = (0.5, 0, 0.5) in the reciprocal axes of the cell that is given, where a distortion would double the primitive cell, the phonons are merely interpolated, so an instability there could be missed."], "on_the_method": {"known_error": "In our tests on 11 heavy superconductors it gave 0.4 to 3.4 times the measured transition temperatures, and typically 0.8 times. Those runs had passed the checks that this one failed."}}, "run_times": {"this_property": ["PBEsol single point, 2 runs (9 atoms): 9 s (54 k-points) and 21 s (637 k-points) on 4 vCPUs (Intel Xeon).", "PBEsol relaxation (9 atoms, 250 k-points, 6 steps): 34 s on 4 vCPUs (Intel Xeon).", "PBEsol+SOC DFPT electron–phonon coupling with its ground state, Boltzmann resistivity and Eliashberg equations, 2 runs (9 atoms, 324 k-points, 12-point q-mesh): 53 min (20,736-point fine k- and q-mesh) and 63 min (6,144-point fine k- and q-mesh) on 60 vCPUs (Intel Xeon).", "Together these used 116 vCPU-hours."]}}